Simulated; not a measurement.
{"formula": "Zn2Ta2O7", "space_group": "C2/m", "property": "refractive index and optical absorption", "method": {"name": "r²SCAN by independent particles, moved to HSE06's gap, without excitons, local fields, phonons or spin–orbit coupling", "program": "dft", "known_error": "In our tests on 54 crystals with direct gaps over 1.2 eV, it missed the refractive index measured below the gap by 3% on average, while Abbe numbers were about a quarter too high, and absorption near the edge was often only half the measured."}, "notes": ["The onsets share the error of HSE06's gap. In our tests on 35 oxides of early transition metals to which it gave over 4 eV, HSE06's gap was always wider than the measured one, mostly an edge of absorption, by 1.0 eV on average.", "Coordinates of k are in the reciprocal axes of the conventional cell.", "The remaining notes are on the crystal's structure and ground state.", "In a wide-gap oxide of Ti, V, Nb, Ta, Mo or W, the gap in r²SCAN is typically 0 to 15% below the measured edge of absorption, by our tests."], "caution": "The crystal's structure or ground state is in some doubt; see the notes after the results.", "values": {"refractive_index_at_long_wavelengths": 1.93, "electronic_permittivity": 3.72, "refractive_index_at_589_nm": 1.96, "refractive_index_at_589_nm_by_polarisation": {"at 6° from a": 1.92, "nearly perpendicular to the ab plane": 1.95, "along b": 2.01}, "birefringence_at_long_wavelengths": 0.084, "birefringence_at_589_nm": 0.089, "abbe_number": 38, "onset_of_direct_absorption_at_1_per_μm_eV": 5.48, "onset_above_band_gap_eV": 0.34, "onset_of_direct_absorption_at_10_per_μm_eV": 5.63, "direct_absorption_at_589_nm_per_μm": 0, "efficiency_of_an_ideal_solar_cell_0.5_μm_thick_by_direct_absorption_percent": 0.0}, "structure": {"cell": {"a": 6.729, "b": 8.5, "c": 5.33, "beta": 104.14}, "sites": [["Zn", "4g", 0, 0.3145, 0], ["Ta", "4i", 0.2495, 0, 0.3977], ["O", "2c", 0, 0, 0.5], ["O", "4i", 0.4523, 0, 0.7273], ["O", "8j", 0.2127, 0.1817, 0.2075]], "relaxed_in": "r²SCAN", "starting_structure": "a calculated one from the Alexandria database"}, "ground_state": {"method": "r²SCAN", "program": "dft", "energy_above_hull_meV_per_atom": 101, "magnetic_order": "none"}, "notes_on_the_results": {"notes": ["Every transition is moved up by 1.15 eV, which makes the least direct gap 5.28 eV, as in HSE06. The band gap in HSE06 is 5.14 eV, and without phonons nothing is absorbed between the two.", "The transition across r²SCAN's least direct gap, at the zone-boundary point k = (0, 1, 0), is forbidden or nearly so: its Kane energy 2|p|²/m is under 0.01 eV. The first transition at that point whose mean Kane energy is 1 eV or more lies 1.28 eV higher.", "Some polarisation reaches 1 per μm at 5.45 eV, and at 5.62 eV all of them do, a spread of 0.17 eV. The first polarisation lies at 15° from c and the last nearly perpendicular to the bc plane, 80° apart.", "Up to 12 eV, the mean ε₂, smoothed, has peaks of 3.1 at 6.4 eV, 4.5 at 8.0 eV and 5.5 at 9.4 eV.", "The remaining notes are on the crystal's structure and ground state.", "Another structure of this formula, one built by analogy with a form of Zn₂V₂O₇, in space group C2/c, lies 24 meV per atom below the crystal."]}, "run_times": {"this_property": ["HSE06 single point with band energies (11 atoms, 36 k-points, bands at 6 k-points): 18 s on 16 vCPUs (Intel Xeon).", "r²SCAN single point with independent-particle optics, 2 runs (11 atoms, 135 k-points): 17 s (1 k-point for the optics, 30 empty bands) and 3.0 min (43 empty bands) on 4 vCPUs (AMD EPYC).", "Together these used 18 vCPU-minutes."]}}